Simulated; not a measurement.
{"formula": "Ni6RhPt5", "space_group": "Immm", "property": "electric field gradients and quadrupole couplings", "method": {"name": "r²SCAN", "program": "our DFT code", "known_error": "These runs use our DFT code's usual PAW data, as the ground state did."}, "notes": ["The gradients are for atoms at rest. Vzz is the tensor's principal value of largest size. A coupling is the size of eQVzz/h, for the isotope's tabulated quadrupole moment Q (Stone, IAEA, INDC(NDS)-0833, 2021). A site's number counts its element's sites in the structure's order.", "Spin–orbit coupling is left out, which can move the gradients at and beside Pt. In our tests it moved some heavy elements' by next to nothing, and Bi's in Bi₂Se₃ by over half.", "The gradients are those of the magnetic state, whose order, uneven filling of the orbitals or slight distortion can give a site a gradient or an asymmetry that the structure's symmetry forbids. Where it makes a site's atoms differ, the largest is given. An NQR line leaves out the hyperfine field of that order, which would split it.", "The remaining notes are on the crystal's structure and ground state.", "The magnetic orders were compared without spin–orbit coupling, which is strong on Rh, and can change which is lowest.", "r²SCAN can give a metal moments that are too large, or that the real one lacks, and can choose the wrong order."], "caution": "Some of these results are doubtful; see the notes after them.", "values": {"sites": {"Ni1": {"Vzz_1e21_V_per_m2": 1.94, "asymmetry": 0.94, "isotope": "61Ni", "quadrupole_coupling_size_MHz": 7.62, "highest_NQR_line_MHz": 4.33}, "Ni2": {"Vzz_1e21_V_per_m2": 2.35, "asymmetry": 0.41, "isotope": "61Ni", "quadrupole_coupling_size_MHz": 9.2, "highest_NQR_line_MHz": 4.73}, "Rh": {"Vzz_1e21_V_per_m2": 2.23, "asymmetry": 0.3}, "Pt1": {"Vzz_1e21_V_per_m2": 5.22, "asymmetry": 0.28, "Vzz_axis": "along b"}, "Pt2": {"Vzz_1e21_V_per_m2": 5.0, "asymmetry": 0.1, "Vzz_axis": "along b"}, "Pt3": {"Vzz_1e21_V_per_m2": 5.45, "asymmetry": 0.06, "Vzz_axis": "along b"}}}, "structure": {"cell": {"a": 3.817, "b": 7.143, "c": 11.455}, "sites": [["Ni", "4g", 0, 0.2473, 0], ["Ni", "8l", 0, 0.2513, 0.3339], ["Rh", "2b", 0, 0.5, 0.5], ["Pt", "2c", 0.5, 0.5, 0], ["Pt", "4i", 0, 0, 0.1648], ["Pt", "4j", 0.5, 0, 0.3337]], "relaxed_in": "r²SCAN", "starting_structure": "a calculated one from the Alexandria database"}, "ground_state": {"method": "r²SCAN", "program": "our DFT code", "energy_above_hull_meV_per_atom": 7, "magnetic_order": "ferromagnetic"}, "notes_on_the_results": {"notes": ["By Löwdin's projections in our DFT code, Pt1's d orbitals hold 9.03 electrons, and dxy + dx²−y² − (dxz + dyz)/2 − dz² is −0.09, with z along the axis of Vzz; Pt2's d orbitals hold 9.02 electrons, and dxy + dx²−y² − (dxz + dyz)/2 − dz² is −0.09, with z along the axis of Vzz; Pt3's d orbitals hold 9.03 electrons, and dxy + dx²−y² − (dxz + dyz)/2 − dz² is −0.08, with z along the axis of Vzz. These counts move charge from anions to cations, so they compare only between sites with like neighbours, and to about 0.03 electron. A positive imbalance makes Vzz more positive, but uneven p orbitals, which aren't counted, often outweigh it.", "The gradient at Pt1, Pt2 and Pt3 is what is left of large parts that cancel.", "The gradient at Ni1 and Ni2 is less sure than the known error says. In our repeats of gradients over 0.3 × 10²¹ V/m² that passed our other checks, our DFT code's and VASP's sizes differed by over a quarter at 17 of 48 sites of Ni, against 4% of the sites of most other elements.", "At Ni1, Ni2 and Rh, a coarser mesh of k-points may change the gradient by up to a quarter, or by 0.04 × 10²¹ V/m² where it is small.", "We haven't compared a gradient at Pt1, Pt2 and Pt3 with measurement, so the known error doesn't cover it.", "Where the asymmetry is near 1, Vzz's sign and axis say little."]}, "run_times": {"this_property": ["Our DFT code, r²SCAN single point with electric field gradients (12 atoms, 1,152 k-points, spin-polarised): 1.9 min on 16 vCPUs (Intel Xeon).", "Our DFT code, r²SCAN single point with electric field gradients on a coarser k-mesh as a check (12 atoms, 540 k-points, spin-polarised): 4.6 min on 4 vCPUs (Intel Xeon).", "Our DFT code, r²SCAN single point (12 atoms, 540 k-points, spin-polarised): 64 s on 16 vCPUs (Intel Xeon).", "Together these used 65 vCPU-minutes."]}}